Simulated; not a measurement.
{"series": "AlI3* → AlI2* + I* on NiAl(110)", "what_changes": "the layer that covers the face", "about": "These values are gathered from the members' own records, and the series may have further members that aren't given here. A pair of members is compared in the methods that have both. The methods disagree on it if two put it in opposite orders, each by more than any stated margin, and it's otherwise too close to tell if one is within that margin. Signs are counted likewise. A percentage is null where the mean size is within the margin. Agreement between methods doesn't show that they're right.", "quantities": [{"quantity": "the top above the free molecule, in eV", "methods_and_checks": ["Plane-wave PAW DFT. rev-vdW-DF2 made the structures and vibrations, from starts that learned potentials proposed, and r²SCAN+rVV10, optB88-vdW and RPBE are single points on those structures. optB88-vdW is close kin to rev-vdW-DF2, so their agreement shows little. RPBE has no dispersion, so it binds large fragments too weakly, to the slab and to each other. A star marks what is adsorbed. Energies are electronic, with no zero-point energy unless they say so. PET-MAD ran with D3 dispersion. A covered cell keeps its whole layer, and no barrier to getting through that is counted. Against 15 barriers of small molecules on Ru, Rh, Ir and NiAl, derived from measurements (three are those of functionals that match molecular beams, one of them RPBE), the mean absolute error was 0.41 eV (46% of the mean size) in rev-vdW-DF2, 0.50 (55%) in r²SCAN+rVV10, 0.35 (39%) in optB88-vdW and 0.16 (18%) in RPBE. On average rev-vdW-DF2 put the 7 from the gas 0.56 eV (77%) too low, the 5 splittings on the surface 0.29 eV (31%) too low and the 3 recombinations 0.28 eV (22%) too high. In rev-vdW-DF2, 29 differences between them of over 0.2 eV (0.87 on average) were 58% off, and 86% had the right sign. So rev-vdW-DF2 missed our pass mark (0.2 eV and 25%, with differences under 50% off and 85% right in sign). RPBE met it. Trends between faces are barely tested. No measured case had a halogen, a precursor or a large ligand, or was on Mo or a silicide. That check is of clean faces. Among spectators only two values were checked, water's binding among O on Ru and CO's barrier to burning among O on Rh (with 0.44 of a layer, against the measured 0.5), and the mean absolute error was 0.18 eV (20% of the mean size) in rev-vdW-DF2, 0.33 (37%) in r²SCAN+rVV10, 0.18 (21%) in optB88-vdW and 0.27 (30%) in RPBE. These are too few for a pass."], "members": [{"member": "none", "note": "The Al–I distance is already 3.45 Å in the minimum before this saddle, which is past what counts as a bond. ", "rev-vdW-DF2": -2.16, "r²SCAN+rVV10": -2.44, "optB88-vdW": -2.12, "RPBE": -0.92}, {"member": "iPr-amd*, 2 in the cell, or 1.2 a nm² (iPr-amd is N,N'-diisopropylacetamidinate, C8H17N2)", "note": "In DFT a rough band between a minimum of the reactants and one of the products showed no saddle above both, so the top is the highest minimum on it. Its own record lists doubts.", "rev-vdW-DF2": -1.9, "r²SCAN+rVV10": -2.2, "optB88-vdW": -1.92, "RPBE": 0.17}, {"member": "iPr-dad*, 2 in the cell, or 1.2 a nm² (iPr-dad is 1,4-diisopropyl-1,4-diazabutadiene, C8H16N2)", "note": "The Al–I distance is already 3.35 Å in the minimum before this saddle, which is past what counts as a bond. Its own record lists doubts.", "rev-vdW-DF2": -2.24, "r²SCAN+rVV10": -2.48, "optB88-vdW": -2.33, "RPBE": -0.3}, {"member": "acac*, 4 in the cell, or 2.4 a nm² (acac is acetylacetonate, C5H7O2)", "note": "Its own record lists doubts.", "rev-vdW-DF2": -1.52, "r²SCAN+rVV10": -1.7, "optB88-vdW": -1.54, "RPBE": 0.7}, {"member": "dmap*, 4 in the cell, or 2.4 a nm² (dmap is 1-dimethylamino-2-propoxide, C5H12NO)", "note": "Its own record lists doubts. ", "rev-vdW-DF2": -1.18, "r²SCAN+rVV10": -1.39, "optB88-vdW": -1.32, "RPBE": 0.5}, {"member": "(EtCp)*, 5 in the cell, or 3.0 a nm² (EtCp is ethylcyclopentadienyl, C7H9)", "note": "Its own record lists doubts.", "rev-vdW-DF2": -0.47, "r²SCAN+rVV10": -0.57, "optB88-vdW": -0.57, "RPBE": 1.13}, {"member": "Me-amd*, 5 in the cell, or 3.0 a nm² (Me-amd is N,N'-dimethylacetamidinate, C4H9N2)", "note": "On the lowest proposed path DFT found no saddle, and its start relaxed straight to the products. Its own record lists doubts.", "rev-vdW-DF2": -0.41, "r²SCAN+rVV10": -0.8, "optB88-vdW": -0.34, "RPBE": 3.11}, {"member": "CH2CHCH2*, 3 in the cell, or 3.2 a nm²", "note": "Its own record lists doubts.", "rev-vdW-DF2": -1.38, "r²SCAN+rVV10": -1.66, "optB88-vdW": -1.33, "RPBE": 0.76}, {"member": "PF3*, 3 in the cell, or 3.2 a nm²", "note": "The Al–I distance is already 3.35 Å in the minimum before this saddle, which is past what counts as a bond. Its own record lists doubts. ", "r²SCAN+rVV10": -1.68, "optB88-vdW": -1.28, "RPBE": 0.91}, {"member": "(Cp)*, 6 in the cell, or 3.7 a nm² (Cp is cyclopentadienyl, C5H5)", "note": "Its own record lists doubts.", "rev-vdW-DF2": 0.11, "r²SCAN+rVV10": 0.1, "optB88-vdW": -0.09, "RPBE": 1.52}, {"member": "Cl*, 7 in the cell, or 7.5 a nm²", "note": "Its own record lists doubts.", "rev-vdW-DF2": -0.8, "r²SCAN+rVV10": -0.93, "optB88-vdW": -0.86, "RPBE": 0.58}, {"member": "CO*, 8 in the cell, or 8.5 a nm²", "note": "Its own record lists doubts.", "rev-vdW-DF2": 0.15, "r²SCAN+rVV10": 0.1, "optB88-vdW": -0.06, "RPBE": 2.0}, {"member": "Al*, 12 in the cell, or 12.8 a nm²", "note": "Its own record lists doubts.", "rev-vdW-DF2": -1.64, "r²SCAN+rVV10": -1.48, "optB88-vdW": -1.69, "RPBE": -0.71}, {"member": "Ni*, 21 in the cell, or 22.4 a nm²", "note": "In DFT a rough band between a minimum of the reactants and one of the products showed no saddle above both, so the top is the highest minimum on it. Its own record lists doubts.", "rev-vdW-DF2": -3.67, "r²SCAN+rVV10": -3.94, "optB88-vdW": -3.66, "RPBE": -2.32}]}]}